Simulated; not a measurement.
{"reaction": "SiH3(NsBu2) → SiH2 + HNsBu2", "what": "Reductive elimination of H–NsBu2 from (di-sec-butylamino)silane (DSBAS), in the gas", "ligands": {"NsBu2": "di-sec-butylamido"}, "about": "Each species is calculated as one uncharged molecule in vacuum, in its lowest form found, whatever its form in a real solid, liquid or vapour. Molecules are chosen to fill series, and some have never been made.", "series": ["Reductive elimination of H–X from SiH3X, in the gas"], "method": {"program": "The DFT code, in Gaussian basis sets, with all electrons and scalar relativity (X2C).", "structures": "Shapes, conformers and spins were searched with the learned potential OrbMol-v2. The lowest few of each spin were then relaxed in PBE0-D3(BJ), which also gave the harmonic vibrations. That used x2c-TZVPPall on C and H, and the energies' basis on other atoms.", "energies": "Single points on those structures, each with a search for lower electronic states, in x2c-TZVPPall (quadruple zeta from K on) with added diffuse functions, and with no counterpoise correction. Open shells are unrestricted, and so is a singlet where that lowers it. Each species has the spin that is lowest in ωB97M-V, which is the main method. ωB97M(2) is a double hybrid.", "CCSD(T)": "On restricted Hartree–Fock orbitals, in x2c-TZVPPall, plus MP2's change on going to x2c-QZVPPall with added diffuse functions. Hf to Hg instead have cc-pwCVTZ-PP and cc-pwCVQZ-PP, with core potentials. The valence is correlated, with any shells just under it, and the rest is frozen. It isn't extrapolated to a complete basis.", "thermal_terms": "An ideal gas at 1 bar, of rigid rotors with PBE0-D3(BJ)'s unscaled harmonic vibrations. The entropy of modes under about 100 cm⁻¹ is damped by Grimme's formula. Only one conformer counts, so entropies and free energies of floppy molecules are rough. All the methods share these terms, and the spin–orbit shift.", "charges_and_bond_orders": "Intrinsic charges and spin populations come from the DFT code's own form of intrinsic atomic orbitals, and bond orders are Wiberg–Mayer indices in similar orbitals.", "spin_orbit_coupling": "Only degenerate radicals' first-order lowering is counted, from their PBE0 orbitals, or for a free atom from the DFT code's built-in PBE atom."}, "check_against_measurements": "This reaction counts as unchecked, as the check had too few cases like it. On 16 measured enthalpies of reductive elimination (of H2, CH4, SiH4 or a halogen, mostly from groups 13 and 14), ωB97M-V is off by a mean of 11 kJ/mol (3.7%), and passes the marks that were set beforehand.", "check_of_the_search": "Of 139 random reactions that were searched again, with 2.5 times the effort and other random starts, 0 of 263 species and 2 of 32 saddles came out over 4 kJ/mol lower. The largest fall in a barrier was 41 kJ/mol (13%). The reaction enthalpies moved by a mean of 0.1 kJ/mol (0.04%). That leaves out 1 whose repeat hadn't ended.", "products_less_reactants": {"enthalpy_at_298_K_kJ_per_mol": {"ωB97M-V": 261.4, "PBE0-D3(BJ)": 272.6, "r²SCAN-D4": 280.1, "ωB97M(2)": 265.3, "CCSD(T)": 263.1}, "agreement": "The 5 values agree on its sign. They span 19 kJ/mol, or 7% of ωB97M-V's.", "its_parts_kJ_per_mol": {"ωB97M-V electronic energy": 266.1, "spin–orbit shift": 0.0, "PBE0-D3(BJ) zero-point energy": -8.7, "heating to 298 K": 4.0}, "PBE0-D3(BJ)_entropy_at_298_K_J_per_mol_K": 166, "ωB97M-V_Gibbs_energy_at_1_bar_kJ_per_mol": {"298 K": 212, "500 K": 178, "700 K": 144}, "D3(BJ)_dispersion's_part_of_PBE0's_value_kJ_per_mol": 17.8}, "barrier": {"path": "One step, in the reactant's spin, in which a hydrogen moves from the centre to the ligand, which leaves. No other mechanism was searched, and one may be faster.", "search": "It's the lowest found in 48 tries with the learned potential OrbMol-v2, refined in PBE0-D3(BJ). Only the potential's own saddle, which lies close by, was followed downhill to both sides.", "check_against_measurements": "This reaction counts as unchecked, as the check had too few cases like it. A check on 9 measured activation energies (of β-hydride elimination from alkyls of B, Al and Ga, and of the decay of SiH4, Si2H6 and GeH4) missed its marks, as only 5 gave a saddle in PBE0. With ωB97M-V added for such saddles, 9 of the same cases give one, and ωB97M-V is off by a mean of 10 kJ/mol (6.3%), and most on Si2H6, whose saddle lies under its products. Its changes between like molecules are 83% off, and too few are clear for a verdict.", "from_the_separate_reactants_to_the_saddle_without_tunnelling": {"enthalpy_at_298_K_kJ_per_mol": {"ωB97M-V": 274.0, "PBE0-D3(BJ)": 258.5, "r²SCAN-D4": 253.2, "ωB97M(2)": 274.8, "CCSD(T)": 271.3}, "agreement": "The 5 values agree on its sign. They span 22 kJ/mol, or 8% of ωB97M-V's.", "its_parts_kJ_per_mol": {"ωB97M-V electronic energy": 281.9, "spin–orbit shift": 0.0, "PBE0-D3(BJ) zero-point energy": -7.1, "heating to 298 K": -0.8}, "PBE0-D3(BJ)_entropy_at_298_K_J_per_mol_K": -6, "ωB97M-V_Gibbs_energy_at_1_bar_kJ_per_mol": {"298 K": 276, "500 K": 277, "700 K": 278}, "D3(BJ)_dispersion's_part_of_PBE0's_value_kJ_per_mol": -1.0}, "saddle_in_PBE0-D3(BJ)": {"imaginary_wavenumber_cm⁻¹": 1543, "breaking": [{"bond": "Si–H", "length_Å": 1.599, "order": 0.61}, {"bond": "Si–N", "length_Å": 1.878, "order": 0.84}], "forming": [{"bond": "N–H", "length_Å": 1.402, "order": 0.34}], "moving_hydrogen's_intrinsic_charge_e": 0.14, "centre's_intrinsic_charge_e": 0.28, "atoms_Å": "Si 0.000 0.000 0.000; H 0.911 -0.264 -1.170; H -1.455 -0.413 0.518; H 0.923 0.303 1.136; C -2.161 -1.516 3.193; C -0.677 -1.736 2.970; C -0.330 -2.435 1.657; C 1.157 -2.748 1.592; N -0.769 -1.636 0.507; C -1.410 -2.315 -0.620; C -0.468 -3.280 -1.323; C -2.740 -2.953 -0.230; C -3.546 -3.447 -1.419; H -2.591 -0.863 2.432; H -2.344 -1.051 4.163; H -2.709 -2.461 3.168; H -0.270 -2.345 3.782; H -0.143 -0.781 3.008; H -0.889 -3.376 1.629; H 1.742 -1.826 1.587; H 1.411 -3.315 0.697; H 1.459 -3.332 2.463; H -1.643 -1.505 -1.330; H 0.484 -2.797 -1.545; H -0.275 -4.162 -0.706; H -0.895 -3.623 -2.266; H -2.568 -3.783 0.462; H -3.320 -2.207 0.321; H -3.054 -4.276 -1.930; H -3.698 -2.648 -2.150; H -4.530 -3.797 -1.103"}}, "rates": {"method": "Transition-state theory for this one path, with no tunnelling or recrossing. It's capped where the step or its reverse would outrun the collisions of hard spheres 5 Å across. It's the forward rate alone, in the high-pressure limit, so a small molecule at a reactor's pressure can be far slower, and a surface far faster. The rates aren't checked against measurements, and an error of 10 kJ/mol changes one 8-fold at 300 °C. The methods share their entropies, whose error can be tenfold too, and isn't in the spread.", "200 °C": {"log10_of_the_rate_per_s": {"ωB97M-V": -17.5, "PBE0-D3(BJ)": -15.8, "r²SCAN-D4": -15.2, "ωB97M(2)": -17.6, "CCSD(T)": -17.2}, "spread_across_methods_in_powers_of_ten": 2.4, "in_ωB97M-V": {"set_by": "the saddle", "ΔH_kJ_per_mol": 273, "log10_of_the_prefactor_of_exp(−ΔH/RT)_per_s": 12.6}}, "300 °C": {"log10_of_the_rate_per_s": {"ωB97M-V": -12.2, "PBE0-D3(BJ)": -10.8, "r²SCAN-D4": -10.3, "ωB97M(2)": -12.2, "CCSD(T)": -11.9}, "spread_across_methods_in_powers_of_ten": 2.0, "in_ωB97M-V": {"set_by": "the saddle", "ΔH_kJ_per_mol": 273, "log10_of_the_prefactor_of_exp(−ΔH/RT)_per_s": 12.7}}, "400 °C": {"log10_of_the_rate_per_s": {"ωB97M-V": -8.4, "PBE0-D3(BJ)": -7.2, "r²SCAN-D4": -6.8, "ωB97M(2)": -8.4, "CCSD(T)": -8.2}, "spread_across_methods_in_powers_of_ten": 1.7, "in_ωB97M-V": {"set_by": "the saddle", "ΔH_kJ_per_mol": 273, "log10_of_the_prefactor_of_exp(−ΔH/RT)_per_s": 12.8}}}, "species": [{"species": "SiH3(NsBu2)", "name": "(di-sec-butylamino)silane (DSBAS)", "formula": "C8H21NSi", "spin": "singlet", "starts_relaxed": {"by the learned potential": 32, "by DFT, until clearly higher": 2}, "in_PBE0-D3(BJ)": {"bonds_to_the_centre": [{"ligand": "H", "count": 2, "distances_Å": {"Si–H": 1.486}, "bond_order": 0.94, "relaxed_force_constant_N_per_m": 278, "ligand's_intrinsic_charge_e": -0.13}, {"ligand": "H", "count": 1, "distances_Å": {"Si–H": 1.496}, "bond_order": 0.89, "relaxed_force_constant_N_per_m": 265, "ligand's_intrinsic_charge_e": -0.17}, {"ligand": "NsBu2", "count": 1, "distances_Å": {"Si–N": 1.716}, "bond_order": 0.9, "relaxed_force_constant_N_per_m": 427, "ligand's_intrinsic_charge_e": -0.32}], "angles_degrees": {"H–Si–H": [107, 110], "H–Si–N": [108, 110, 115]}, "centre's_charge_e": {"intrinsic": 0.76, "Bader": 2.83}, "dipole_moment_D": 1.3, "highest_filled_level_eV": -6.19, "orbital_gap_eV": 5.99, "zero_point_energy_kJ_per_mol": 728.0, "entropy_at_298_K_J_per_mol_K": 487, "strongest_harmonic_infrared_bands_[cm⁻¹,km/mol]": [[971, 213], [1218, 132], [2151, 168], [2213, 204], [3117, 130]], "atoms_Å": "Si 0.000 0.000 0.000; H -1.034 0.853 -0.642; H 0.290 0.497 1.370; H 1.255 0.167 -0.796; C -0.553 -3.335 3.502; C -0.824 -2.279 2.444; C -0.166 -2.561 1.093; C 1.353 -2.630 1.188; N -0.607 -1.604 0.080; C -1.311 -2.136 -1.085; C -0.472 -3.127 -1.884; C -2.675 -2.719 -0.719; C -3.645 -1.681 -0.187; H -0.826 -4.331 3.143; H -1.133 -3.140 4.405; H 0.499 -3.365 3.792; H -0.494 -1.298 2.801; H -1.900 -2.197 2.276; H -0.516 -3.548 0.773; H 1.764 -1.683 1.550; H 1.788 -2.835 0.209; H 1.678 -3.413 1.875; H -1.504 -1.276 -1.740; H 0.484 -2.684 -2.168; H -0.267 -4.035 -1.311; H -0.995 -3.427 -2.794; H -3.094 -3.197 -1.610; H -2.539 -3.521 0.014; H -3.864 -0.926 -0.946; H -3.228 -1.164 0.678; H -4.591 -2.135 0.113"}}, {"species": "SiH2", "name": "silylene", "formula": "H2Si", "spin": "singlet", "spins_tried": ["singlet", "triplet"], "starts_relaxed": {"by the learned potential": 14, "by DFT, until clearly higher": 6}, "in_PBE0-D3(BJ)": {"bonds_to_the_centre": [{"ligand": "H", "count": 2, "distances_Å": {"Si–H": 1.525}, "bond_order": 0.98, "relaxed_force_constant_N_per_m": 239, "ligand's_intrinsic_charge_e": -0.12}], "angles_degrees": {"H–Si–H": [91]}, "centre's_charge_e": {"intrinsic": 0.23, "Bader": 1.36}, "dipole_moment_D": 0.16, "highest_filled_level_eV": -6.89, "orbital_gap_eV": 3.77, "zero_point_energy_kJ_per_mol": 30.5, "entropy_at_298_K_J_per_mol_K": 208, "strongest_harmonic_infrared_bands_[cm⁻¹,km/mol]": [[1009, 74], [2042, 479]], "atoms_Å": "Si 0.000 0.000 0.000; H -1.239 -0.856 0.246; H 0.580 -1.053 -0.939"}}, {"species": "HNsBu2", "name": "di-sec-butylamine", "formula": "C8H19N", "smiles": "CC[C@H](C)N[C@@H](C)CC", "spin": "singlet"}], "run_times": ["search over shapes, conformers and spins, with the learned potential OrbMol-v2, 3 runs (3 to 31 atoms): 11 to 157 s each on 4 vCPUs (AMD EPYC).", "PBE0-D3(BJ) relaxations and vibrations, in the DFT code (31 atoms): 123 s on 16 vCPUs (AMD EPYC).", "single points in four functionals, with PBE0's charges and bond orders, in the DFT code, 2 runs (31 atoms): 116 to 120 s each on 16 vCPUs (AMD EPYC).", "PBE0-D3(BJ) relaxations and vibrations, in the DFT code (3 atoms): 23 s on 4 vCPUs (Intel Xeon).", "single points in four functionals, with PBE0's charges and bond orders, in the DFT code (3 atoms): 11 s on 4 vCPUs (AMD EPYC).", "PBE0-D3(BJ) relaxations and vibrations, in the DFT code (28 atoms): 186 s on 8 vCPUs (AMD EPYC).", "single points in four functionals, with PBE0's charges and bond orders, in the DFT code (28 atoms): 158 s on 8 vCPUs (AMD EPYC).", "CCSD(T) in a triple-zeta basis, and MP2 in a quadruple-zeta one, in the DFT code, 2 runs (31 atoms): 32 to 37 s each on one H200.", "CCSD(T) in a triple-zeta basis, and MP2 in a quadruple-zeta one, in the DFT code (3 atoms): 5 s on 4 vCPUs (AMD EPYC).", "CCSD(T) in a triple-zeta basis, and MP2 in a quadruple-zeta one, in the DFT code (28 atoms): 606 s on 32 vCPUs (AMD EPYC).", "search for the saddle point, with the learned potential OrbMol-v2 (31 atoms): 1,023 s on 4 vCPUs (AMD EPYC).", "PBE0-D3(BJ) saddle search and vibrations, in the DFT code (31 atoms): 116 s on 16 vCPUs (AMD EPYC)."]}